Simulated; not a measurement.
{"formula": "Sr2CrRuO6", "space_group": "C2/m", "property": "effective masses", "method": {"name": "r²SCAN+U without spin–orbit coupling or phonons, as the bare bands' conductivity masses, averaged over each edge's carriers at 300 K", "program": "The DFT code and BoltzTraP2 26.3.1", "known_error": "We have no test on magnets, whose masses depend strongly on the functional and the U."}, "notes": ["A carrier's mass is the harmonic mean over directions.", "The distance to the next band is the least at one k-point, among the states within 0.1 eV of the edge.", "A density-of-states mass is that of one band with both spins which would hold as many carriers.", "The moments are held in their order, which a real crystal may have lost at 300 K. Another order, even of nearly the same energy, can halve or double a heavy mass.", "These masses can depend strongly on the U, and with the same U two codes differed by a quarter in one of our tests. Real carriers in such a crystal may hop as small polarons, which are left out.", "Coordinates of k are in the reciprocal axes of the conventional cell.", "The remaining notes are on the crystal's structure and ground state.", "r²SCAN+U can choose the wrong magnetic order, or give one to a crystal that really has none."], "caution": "Some of these results are doubtful; see the notes after them.", "values": {"electron_mass_mₑ": 1.8, "electron_masses_by_direction_mₑ": {"along b": 1.6, "at 11° from c": 1.7, "at 11° from the normal to the bc plane": 2.1}, "electron_density_of_states_mass_mₑ": 2.0, "effective_density_of_conduction_states_at_300_K_per_cm3": 7.1e+19, "conduction_bottom_at": "zone-boundary point k = (1, 0, −0.5)", "distance_to_the_next_conduction_band_of_its_spin_eV": 0.03, "distance_to_the_conduction_bottom_of_the_other_spin_eV": 1.03, "hole_mass_mₑ": 3.0, "hole_masses_by_direction_mₑ": {"at 3° from c": 2.6, "along b": 2.8, "at 3° from the normal to the bc plane": 3.9}, "hole_density_of_states_mass_mₑ": 7.1, "effective_density_of_valence_states_at_300_K_per_cm3": 4.7e+20, "valence_top_at": "zone-boundary point k = (0.5, 0.5, −0.5)", "distance_to_the_next_valence_band_of_its_spin_eV": 0.0, "distance_to_the_valence_top_of_the_other_spin_eV": 0.06}, "structure": {"cell": {"a": 9.524, "b": 5.493, "c": 5.522, "beta": 125.43}, "sites": [["Sr", "4i", 0.2501, 0, 0.7492], ["Cr", "2a", 0, 0, 0], ["Ru", "2d", 0, 0.5, 0.5], ["O", "4i", 0.2508, 0, 0.2141], ["O", "8j", 0.0189, 0.2507, 0.2698]], "relaxed_in": "r²SCAN+U (U = 1 eV on Cr)", "starting_structure": "a calculated one from the Alexandria database"}, "ground_state": {"method": "r²SCAN+U", "program": "dft", "energy_above_hull_meV_per_atom": 0, "magnetic_order": "ferrimagnetic"}, "notes_on_the_results": {"notes": ["HSE06 puts the valence top at zone-boundary point k = (1, 0, 0), so the holes' masses may differ from these.", "The gap of these bands, 0.98 eV, is well under HSE06's, 2.04, but HSE06 can overstate the gaps of such compounds, so either may be the nearer.", "The remaining notes are on the crystal's structure and ground state.", "The crystal's relaxation began in space group P2_1/c with 20 atoms in the primitive cell, and ended within 0.03 Å of the higher symmetry of space group C2/m.", "The crystal has moments on Ru, which has no U, and in our tests on such compounds the gap in r²SCAN+U was typically a third of HSE06's.", "The ground state leaves out spin–orbit coupling, which is strong on Ru, and can change or remove the moments, and with them the order and any gap."]}, "run_times": {"this_property": ["r²SCAN+U single point with band energies, 6 runs (10 atoms, 300 k-points, spin-polarised): from 12 s (bands at 121 k-points) to 44 s (bands at 268 k-points) on 16 vCPUs, summing to 2.0 min.", "BoltzTraP2, band interpolation and Boltzmann transport (10 atoms, 8 bands, 650 irreducible k-points): 15 s on 4 vCPUs (AMD EPYC).", "Together these used 34 vCPU-minutes."]}}